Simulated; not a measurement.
{"formula": "Ag2SnGeBr6", "space_group": "R3", "property": "orbital make-up of the electronic states", "method": {"name": "r²SCAN+rVV10, with Löwdin's projections of the states", "program": "our DFT code", "known_error": "In our tests on 61 crystals, our DFT code and VASP agreed within 0.05 eV on a centre and 1 point on a share nine times in ten, but another choice of orbitals often changes a share by 10 to 60% of itself, and typically moves a centre by 0.1 eV, or by 0.3 for an early metal's d and 0.7 for a metal's p."}, "notes": ["Our DFT code projects the states on free atoms' orbitals, made orthogonal by Löwdin's method, and our own script averages over energy, so counts and shares are approximate.", "A shell's centre is the mean energy of the middle 80% of its filled states, over all its element's atoms, and its marks are the means around their 10% and 90% points. Its count includes its share of the bonds, so a formally empty shell has one too.", "Energies are from the valence-band top, and states are counted down to −12 eV, or −17 for Sn 5s, Sn 5p, Ge 4s, Ge 4p and Br 4p. A shell may have gaps between its marks, so its centre is a mean and needn't be a level. Weight in a distant band can pull a mark far out, and the centre too.", "The shares of the highest filled and the lowest empty state are means over any states that are degenerate with them. Those within 0.3 eV can differ, since a flatter band nearby can outweigh that state.", "The rest of the states lies in shells that aren't named, such as most elements' outer s, or in no orbital, as between the atoms. Most metals' empty p shells aren't projected on, so their neighbours' counts and shares take in part of that weight.", "These states are calculated without spin–orbit coupling, which would split Br 4p and Sn 5p.", "The remaining notes are on the crystal's structure and ground state.", "r²SCAN+rVV10 puts Cu's and Ag's filled d levels too high, so such a compound's gap is typically 1 to 2 eV too narrow, and can close."], "structure": {"cell": {"a": 7.273, "c": 19.848}, "sites": [["Ag", "3a", 0, 0, 0], ["Ag", "3a", 0, 0, 0.4842], ["Sn", "3a", 0, 0, 0.1812], ["Ge", "3a", 0, 0, 0.6692], ["Br", "9b", 0.0038, 0.3097, 0.0956], ["Br", "9b", 0.0224, 0.6299, 0.2612]], "relaxed_in": "r²SCAN+rVV10", "starting_structure": "a calculated one from the Alexandria database"}, "values": {"filled_shells": {"Ag 4d": {"electrons_per_atom": 9.9, "centre_eV": -2.42, "lower_mark_eV": -3.7, "upper_mark_eV": -0.9}, "Sn 5s": {"electrons_per_atom": 1.9, "centre_eV": -5.26, "lower_mark_eV": -7.8, "upper_mark_eV": -0.6}, "Sn 5p": {"electrons_per_atom": 1.5, "centre_eV": null, "lower_mark_eV": null, "upper_mark_eV": -1.5}, "Ge 4s": {"electrons_per_atom": 1.9, "centre_eV": -6.54, "lower_mark_eV": -9.7, "upper_mark_eV": -0.8}, "Ge 4p": {"electrons_per_atom": 1.7, "centre_eV": null, "lower_mark_eV": null, "upper_mark_eV": -1.5}, "Br 4p": {"electrons_per_atom": 5.4, "centre_eV": -2.7, "lower_mark_eV": -4.5, "upper_mark_eV": -0.8}}, "shares_within_0.3_eV_of_the_valence_band_top_percent": {"Br 4p": 58, "Ag 4d": 29, "Sn 5s": 6, "Ge 4s": 3, "Sn 5p": 2, "Ge 4p": 1, "the rest": 1}, "shares_within_0.3_eV_of_the_conduction_band_bottom_percent": {"Sn 5p": 36, "Ge 4p": 35, "Br 4p": 12, "the rest": 17}, "shares_of_the_highest_filled_state_percent": {"Br 4p": 56, "Sn 5s": 16, "Ge 4s": 11, "Sn 5p": 6, "Ge 4p": 5, "Ag 4d": 4, "the rest": 2}, "shares_of_the_lowest_empty_state_percent": {"Sn 5p": 34, "Ge 4p": 34, "Br 4p": 10, "the rest": 22}}, "ground_state": {"method": "r²SCAN+rVV10", "program": "our DFT code", "energy_above_hull_meV_per_atom": 37, "magnetic_order": "none"}, "notes_on_the_results": {"notes": ["Part of Sn 5p lies far down, among the s bands, which pull its lower mark down to −14.5 eV, and can pull its centre too, which comes out at −4.46 eV, so neither is given as a value.", "Part of Ge 4p lies far down, among the s bands, which pull its lower mark down to −14.3 eV, and can pull its centre too, which comes out at −4.56 eV, so neither is given as a value."]}, "run_times": {"this_property": ["Our DFT code, r²SCAN+rVV10 single point with density of states (10 atoms, 4×4×4 k-mesh, 9×9×9 k-mesh for the density of states): 54 s on 16 vCPUs (Intel Xeon)."]}}